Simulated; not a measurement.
{"formula": "Ca2Pt4AuSi3", "space_group": "P-4m2", "property": "optical response and colour of a metal", "method": {"name": "r²SCAN", "program": "dft", "known_error": "In our tests on 21 metals, its reflectance near 633 nm missed the measured one by 4 percentage points in the median, but by 19 to 28 in copper, TiN and AuAl₂, and in an earlier test by 38 in VN."}, "notes": ["The spectrum is that of independent particles, without local fields or spin–orbit coupling. The free electrons' damping isn't calculated, but taken as 0.1 eV. The transitions between bands are smeared by 0.1 eV, and their lifetimes, which would smooth peaks and dips, are left out.", "A reflectance is a flat surface's at normal incidence, and the colour is that of its mirror reflection in daylight. They and ε are means over polarisations. The film is free-standing and has that mean ε, and the sunlight is AM1.5G. The sphere is far smaller than the wavelength, and a value for a range is a mean over photon energy.", "The lowest plasmon is taken as the first energy at which ε₁ rises through zero with an ε₂ under 2, or under 5 if that zero is sharp. The strongest peak of energy loss can lie far higher. Over 8 eV ε₁ often grazes zero, so the plasmon can be many eV wide, and another zero could have counted. Its energy hasn't been tested against measurement."], "values": {"unscreened_plasma_energy_of_free_electrons_eV": 4.84, "least_unscreened_plasma_energy_over_polarisations_eV": 4.0, "polarisation_of_plasmon_and_onset": "across c", "lowest_plasmon_eV": 14.8, "interband_onset_eV": null, "reflectance_percent": {"450 nm": 45, "550 nm": 58, "633 nm": 62, "650 nm": 62}, "permittivity_at_633_nm": {"ε1": -8.4, "ε2": 15}, "interband_ε2": {"0.5 eV": 62, "0.75 eV": 48, "1 eV": 30, "1.25 eV": 20, "1.5 eV": 20, "2 eV": 14, "3 eV": 8.2, "5 eV": 6.0}, "plasmonic_quality_−ε1/ε2_at_633_nm": 0.54, "colour_CIELAB": {"L*": 80, "a*": 3, "b*": 12, "C*": 13}, "sunlight_absorbed_by_an_opaque_piece_percent": 37, "daylight_through_a_10_nm_film_percent": 36, "width_of_hyperbolic_range_eV": 0.0, "absorption_of_a_small_sphere_in_water_um2_per_um3": {"400 to 700 nm": 25, "700 to 1350 nm": 5.7}, "mean_interband_ε2_from_800_to_2500_nm": 33}, "structure": {"cell": {"a": 4.174, "c": 10.424}, "sites": [["Ca", "2g", 0, 0.5, 0.2546], ["Pt", "1a", 0, 0, 0], ["Pt", "1b", 0.5, 0.5, 0], ["Pt", "2g", 0, 0.5, 0.6568], ["Au", "1c", 0.5, 0.5, 0.5], ["Si", "1d", 0, 0, 0.5], ["Si", "2g", 0, 0.5, 0.8768]], "relaxed_in": "r²SCAN", "starting_structure": "a calculated one from the Alexandria database"}, "ground_state": {"method": "r²SCAN", "program": "dft", "energy_above_hull_meV_per_atom": 88, "magnetic_order": "none"}, "notes_on_the_results": {"notes": ["The free electrons' plasma energy is 4.84 eV (5.2 across c and 4.0 along c). The plasmon is given for light polarised across c, where the crystal conducts best. That polarisation's ε₁ first rises through zero at 2.94 eV, but with an ε₂ of 8.5 that is too damped to count as a plasmon. The lowest zero that is sharp, or has little loss, is the plasmon at 14.80 eV.", "For light polarised across c, the ε₂ of the transitions between bands is already over 1 at 0.3 eV, the lowest energy that is looked at, so no onset is given. A clear window, in which it stays under 1 just above the plasmon, is looked for only where the plasmon lies under 5 eV.", "At 633 nm, depending on the polarisation, it reflects 62% across c and 64% along c, a contrast of 3 points by the unrounded values.", "The absorption of a small sphere of it in water has no strong, clear peak between 0.5 and 5 eV, but rises to 57 μm² per μm³ by 5 eV. The sphere's plasmon needs ε₁ near −3.5 and a small ε₂.", "From 5.52 eV to 7.14 eV, ε₁ is negative for one polarisation and positive for another, and that is the widest of several such stretches. But to count as hyperbolic it has to be larger in size than ε₂ in both, and no such range is 0.05 eV wide. Within that stretch it comes nearest at 6.44 eV, where ε is 0.64 + 5.2i across c and −0.62 + 4.7i along c."]}, "run_times": {"this_property": ["r²SCAN single point with independent-particle optics (10 atoms, 384 k-points, 192-point k-mesh for the optics, 150 bands, k·p interpolation between the k-points): 97 s on 4 vCPUs (AMD EPYC)."]}}